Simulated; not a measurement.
{"formula": "BaAgSbSe3", "space_group": "P2_1/m", "property": "band gap under pressure", "method": {"name": "r²SCAN+rVV10, from cells of slightly less and more volume with the shape and atoms relaxed, at 0 K", "program": "our DFT code", "known_error": "In our tests of r²SCAN on nine mostly stiff crystals without moments, the gap's dE/d ln V was on average 1.0 eV from the measured one and its dE/dP 7 meV per GPa, though a soft crystal's error per GPa can be many times that."}, "notes": ["The slopes leave out spin–orbit coupling, which can change them.", "The remaining notes are on the crystal's structure and ground state.", "r²SCAN+rVV10 puts Cu's and Ag's filled d levels too high, so such a compound's gap is typically 0.6 to 1.1 eV too narrow, and can close."], "caution": "Some of these results are doubtful; see the notes after them.", "values": {"gap_slope_with_pressure_meV_per_GPa": 26.1, "gap_slope_with_log_volume_eV": -0.91, "least_direct_gap_slope_with_log_volume_eV": null, "hydrostatic_bulk_modulus_GPa": 34.7}, "structure": {"cell": {"a": 8.476, "b": 4.279, "c": 9.525, "beta": 106.27}, "sites": [["Ag", "2e", 0.0849, 0.25, 0.0901], ["Ba", "2e", 0.2125, 0.25, 0.7607], ["Sb", "2e", 0.6812, 0.25, 0.6463], ["Se", "2e", 0.0992, 0.25, 0.3807], ["Se", "2e", 0.5499, 0.25, 0.3465], ["Se", "2e", 0.7446, 0.25, 0.9718]], "relaxed_in": "r²SCAN+rVV10", "starting_structure": "a calculated one from the Alexandria database"}, "ground_state": {"method": "r²SCAN+rVV10", "program": "our DFT code", "energy_above_hull_meV_per_atom": 39, "band_gap_eV": 0.88, "band_gap_with_spin_orbit_eV": 0.8, "magnetic_order": "none"}, "repeats": [{"of": "a calculation under pressure", "report": ["Where the record gives no value, any figure that this repeat has for it isn't a value either.", "This is VASP's calculation of the response to pressure, in r²SCAN+rVV10, after the crystal was relaxed again.", "Under pressure: with 2% less and more volume (steps of 0.02 in ln V), and the shape and atoms relaxed, the pressure changes by +0.67 and −0.71 GPa, which is a bulk modulus of 34.5 GPa.", "The r²SCAN+rVV10 gap changes by +19 meV when squeezed and by −22 meV when stretched, so dE/d ln V is −1.01 eV and dE/dP is 29.3 meV per GPa.", "The least direct gap changes by +20 meV when squeezed and by −48 meV when stretched. Those make no single slope. The squeezed side alone gives a dE/d ln V of −1.01 eV and the stretched side −2.38, and neither counts as a result.", "To allow for noise, this repeat takes a kink 1.5 times as large as a first run would. It may leave a strained cell's shape less fully relaxed, and doesn't refine its search for the band edges."], "run_times": {"this_calculation": ["The learned potential PET-OMat, finite-difference Hessian to precondition DFT's relaxation, 6 runs (12 atoms): 11 to 13 s each on 4 vCPUs (AMD EPYC), summing to 72 s."]}}], "notes_on_the_results": {"notes": ["With 2% less and more volume (steps of 0.02 in ln V), and the shape and atoms relaxed, the pressure changes by +0.68 and −0.71 GPa, which is a bulk modulus of 34.7 GPa. Each 1% of volume changes a by 0.88%, b by 0.04% and c by −0.03%, and the angles too.", "The r²SCAN+rVV10 gap changes by +15 meV when squeezed and by −21 meV when stretched, so dE/d ln V is −0.91 eV and dE/dP is 26.1 meV per GPa.", "The least direct gap changes by +4 meV when squeezed and by −48 meV when stretched. Those make no single slope. The squeezed side alone gives a dE/d ln V of −0.22 eV and the stretched side −2.40, and neither counts as a result.", "A slope of under 1 eV in the volume is within the method's error, so even its sign is unsure.", "The remaining notes are on the crystal's structure and ground state.", "Another structure of this formula, one built by analogy with a form of BaAgSbS₃, in space group C2/c, lies 33 meV per atom below the crystal."]}, "run_times": {"this_property": ["Our DFT code, r²SCAN+rVV10 relaxation in a fixed cell, 9 runs (12 atoms, 120 k-points): from 20 s (4 steps) to 48 s (7 steps) on 16 vCPUs, summing to 4.1 min.", "Our DFT code, r²SCAN+rVV10 single point with band energies, 3 runs (12 atoms, 72 k-points, bands at 57 k-points): 10 to 16 s each on 16 vCPUs (AMD EPYC), summing to 41 s.", "Together these used 76 vCPU-minutes."]}}